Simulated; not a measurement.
{"formula": "La4Ag2In5", "space_group": "P2/m", "property": "orbital make-up of the electronic states", "method": {"name": "r²SCAN, with Löwdin's projections of the states", "program": "our DFT code", "known_error": "In our tests on 61 crystals, our DFT code and VASP agreed within 0.05 eV on a centre and 1 point on a share nine times in ten, but another choice of orbitals often changes a share by 10 to 60% of itself, and typically moves a centre by 0.1 eV, or by 0.3 for an early metal's d and 0.7 for a metal's p."}, "notes": ["Our DFT code projects the states on free atoms' orbitals, made orthogonal by Löwdin's method, and our own script averages over energy, so counts and shares are approximate.", "A shell's centre is the mean energy of the middle 80% of its filled states, over all its element's atoms, and its marks are the means around their 10% and 90% points. Its count includes its share of the bonds, so a formally empty shell has one too.", "Energies are from the Fermi level, and states are counted down to −12 eV, or −17 for La 5d, In 5s and In 5p. A shell may have gaps between its marks, so its centre is a mean and needn't be a level. Weight in a distant band can pull a mark far out, and the centre too.", "Densities of states are of both spins, and are converged to about 5%, except beside narrow peaks and in dips. Those at the Fermi level are averaged over about 0.1 eV, so beside a steep edge they take in its tail.", "The rest of the states lies in shells that aren't named, such as most elements' outer s, or in no orbital, as between the atoms. Most metals' empty p shells aren't projected on, so their neighbours' counts and shares take in part of that weight.", "The d shell of La is wide enough to take in part of the neighbours' states, so its weight in the filled states and at the Fermi level can be too high.", "The f shell of La is empty in the free atom, so its count is mixed in from other states, and its weight in the filled states and at the Fermi level depends much on the projection.", "These states are calculated without spin–orbit coupling, which would split In 5p."], "caution": "The crystal's structure or ground state is in some doubt; see the notes after the results.", "structure": {"cell": {"a": 8.039, "b": 3.688, "c": 10.42, "beta": 94.38}, "sites": [["La", "2m", 0.2314, 0, 0.5546], ["La", "2m", 0.335, 0, 0.1201], ["Ag", "2n", 0.4414, 0.5, 0.3669], ["In", "1b", 0, 0.5, 0], ["In", "2n", 0.0606, 0.5, 0.2952], ["In", "2n", 0.3025, 0.5, 0.8352]], "relaxed_in": "r²SCAN", "starting_structure": "a calculated one from the Alexandria database"}, "values": {"filled_shells": {"La 5d": {"electrons_per_atom": 2.2, "centre_eV": -1.85, "lower_mark_eV": -5.4, "upper_mark_eV": -0.2}, "La 4f": {"electrons_per_atom": 0.1, "centre_eV": -1.19, "lower_mark_eV": -4.6, "upper_mark_eV": -0.1}, "Ag 4d": {"electrons_per_atom": 9.7, "centre_eV": -5.23, "lower_mark_eV": -5.8, "upper_mark_eV": -4.6}, "In 5s": {"electrons_per_atom": 1.2, "centre_eV": -5.29, "lower_mark_eV": -7.2, "upper_mark_eV": -2.6}, "In 5p": {"electrons_per_atom": 2.0, "centre_eV": -1.92, "lower_mark_eV": -5.5, "upper_mark_eV": -0.4}}, "states_at_the_fermi_level_per_eV_per_atom": 0.79, "mean_states_per_eV_per_atom_in_ranges_from_the_fermi_level": {"−1.5 to 0 eV": 0.68, "−0.3 to 0 eV": 0.8, "0 to 0.3 eV": 0.81, "0 to 1.5 eV": 0.72}, "shares_at_the_fermi_level_percent": {"La 5d": 53, "In 5p": 29, "La 4f": 6, "In 5s": 2, "Ag 4d": 1, "the rest": 9}, "states_at_the_fermi_level_per_eV_per_atom_of_its_element": {"La 5d": 1.15, "La 4f": 0.12, "Ag 4d": 0.047, "In 5s": 0.043, "In 5p": 0.5}}, "ground_state": {"method": "r²SCAN", "program": "our DFT code", "energy_above_hull_meV_per_atom": 114, "magnetic_order": "ferromagnetic", "kind_of_order_is_decided_in_this_method": false}, "notes_on_the_results": {"notes": ["Within 1.5 eV of the Fermi level the density of states, per eV and atom and averaged over about 0.1 eV, is highest (1.38) at the upper end of that range. Within 1.5 eV of the Fermi level it is lowest (0.53) at +1.10 eV.", "The remaining notes are on the crystal's structure and ground state.", "The magnetic order is undecided, since the lowest states are too close to rank with confidence. DFT often gives a metal weak moments that the real one lacks, so this one's may not be real."]}, "run_times": {"this_property": ["Our DFT code, r²SCAN single point with density of states, 2 runs (11 atoms, 1,008-point k-mesh for the density of states, spin-polarised): 3.2 min (200 k-points) and 7.9 min (630 k-points) on 16 vCPUs (Intel Xeon)."]}}